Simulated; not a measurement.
{"formula": "K3Zn2F7", "space_group": "I4/mmm", "property": "point defect", "of": {"defect": "S on F's site", "site": ["F", "4e", 0, 0, 0.3083]}, "method": {"name": "DD-RSH-CAM supercell at one k-point, with the atoms held where r²SCAN left them after a search in PBEsol, and corrected for its size", "program": "VASP 6.6.1, with our DFT code for the band gap and the permittivities, and pydefect 0.10.1 for the correction", "known_error": "Four deep acceptors' levels were 0.4 to 1.2 eV deeper than measured."}, "notes": ["The remaining notes are on the crystal's structure and ground state.", "The gap of a halide in r²SCAN is typically 25 to 35% too narrow, by our tests."], "caution": "Some of these results are doubtful; see the notes after them.", "values": {"stable_charges": null, "transition_levels": null}, "structure": {"cell": {"a": 4.05, "c": 21.085}, "sites": [["K", "2a", 0, 0, 0], ["K", "4e", 0, 0, 0.1844], ["Zn", "4e", 0, 0, 0.4035], ["F", "2b", 0, 0, 0.5], ["F", "4e", 0, 0, 0.3083], ["F", "8g", 0, 0.5, 0.0949]], "relaxed_in": "r²SCAN", "starting_structure": "a measured one from the Crystallography Open Database"}, "ground_state": {"method": "r²SCAN", "program": "our DFT code", "energy_above_hull_meV_per_atom": 0, "magnetic_order": "none"}, "notes_on_the_results": {"notes": ["Charges from +3 to −1 were calculated, in a supercell of 108 atoms whose images lie 12.1 Å apart. There, at one mean-value k-point, away from Γ, VASP relaxed 24 defect structures with PBEsol, and then, with r²SCAN, the best at each charge that the defect held. A relaxation stops, often at its first step in the second functional, once it is predicted to gain under 4 meV more in the first or 8 meV in the second, and that gain is counted. One that runs out of steps may have up to 50 meV left. The size correction (after Kumagai and Oba) uses a static permittivity of 5.9 to 8.2 by axis. Of three sites it is on the one that is lowest at a charge of −1, by 0.20 and 0.22 eV in PBEsol. Its other charges were started only there, and on another site its levels may differ.", "VASP then ran DD-RSH-CAM on five of the defect's structures and on the perfect cell, with the atoms held. Those are the states that were stable in r²SCAN or might become so, and the hybrid hasn't tested any other charge. The valence-band top is the perfect cell's highest level, moved by r²SCAN's step from its k-point to the true top, and the gap of 11.2 eV is DD-RSH-CAM's by our DFT code. DD-RSH-CAM's share of exact exchange falls from 100% at short range to 46% at long range, which is the inverse of the crystal's electronic permittivity, and is half way between at 0.3 Å.", "Its levels in DD-RSH-CAM aren't settled, since not every run finished soundly.", "Counting from the valence-band top, the study from r²SCAN's energies, in HSE06's gap of 6.6 eV, has (+2/+1) at 0.76 eV; (+1/0) at 1.76 eV; (0/−1) at 3.36 eV. That puts (+2/+1) 5.87 eV, (+1/0) 4.87 eV and (0/−1) 3.27 eV below HSE06's conduction-band bottom. Not all of that study's levels are settled.", "These further numbers aren't settled. By DD-RSH-CAM's own states, at +2, +1, 0 and −1, (+2/+1) lies 3.09 eV above the valence-band top, (+1/0) lies 4.72 eV above the valence-band top and (0/−1) lies 4.67 eV below the conduction-band bottom."]}, "run_times": {"this_property": ["Our DFT code, r²SCAN DFPT permittivity and Born charges with their ground state (12 atoms, 64 k-points, further k-points of its own for the field's response): 8 s on 16 vCPUs (AMD EPYC).", "Our DFT code, RPA@r²SCAN dielectric matrix at one q-point with its ground state (12 atoms, 9 k-points, 721 empty bands, 150 eV screening cutoff): 12 s on 16 vCPUs (AMD EPYC).", "Our DFT code, DD-RSH-CAM single point (12 atoms, 49 k-points): 21 s on 16 vCPUs (AMD EPYC).", "Our DFT code, DD-RSH-CAM's screened stand-in single point with band energies (12 atoms, 49 k-points, bands at 2 k-points): 32 s on 16 vCPUs (AMD EPYC).", "Our DFT code, r²SCAN single point (12 atoms, 64 k-points): 5 s on 4 vCPUs (Intel Xeon 6975P-C).", "Our DFT code, HSE06 single point with band energies (12 atoms, 49 k-points, bands at 2 k-points): 28 s on 16 vCPUs (AMD EPYC).", "Our DFT code, r²SCAN single point with band energies (12 atoms, 147 k-points, bands at 4 k-points): 5 s on 4 vCPUs (Intel Xeon 6975P-C).", "Our DFT code, r²SCAN DFPT Γ-point phonons, permittivity and Born charges with their ground state (12 atoms, 64 k-points, further k-points of its own for the field's response): 53 s on 4 vCPUs (Intel Xeon 6975P-C).", "pydefect, finite-size charge corrections, 28 runs: 2 to 4 s each on 4 vCPUs (AMD EPYC), summing to 78 s.", "Its runs, timed or not, include those on the perfect crystal, and the semilocal search for the defect's structures."]}}